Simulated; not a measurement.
{"formula": "RbCoFeCl6", "space_group": "C2", "property": "band gap", "method": {"name": "HSE06, without phonons or spin–orbit coupling", "program": "dft", "known_error": "In our tests on 44 magnetic insulators of 3d metals, HSE06 missed the measured gap, mostly an edge of absorption, by 0.7 eV on average, and was usually too wide."}, "notes": ["The least direct gap is taken within one spin.", "Excitations within a partly filled d shell can absorb light far below this gap.", "Coordinates of k are in the reciprocal axes of the conventional cell.", "The remaining notes are on the crystal's structure and ground state.", "The crystal's structure is within 0.1 Å of space group P312.", "r²SCAN+U+rVV10 can choose the wrong magnetic order, or give one to a crystal that really has none.", "With a U, an order of the d orbitals can distort a crystal far more than it really does."], "caution": "The crystal's structure or ground state is in some doubt; see the notes after the results.", "values": {"band_gap_eV": 2.82, "gap_type": "indirect, but nearly direct", "valence_top_at": "zone-boundary point k = (0, 0, 0.5)", "conduction_bottom_at": "zone-boundary point k = (0, 1, 0)", "least_direct_gap_eV": 2.84, "least_direct_gap_at": "Γ", "sizes_of_the_largest_moments_within_atomic_spheres_μB": {"Fe": 4.12, "Co": 2.69, "Cl": 0.14}}, "structure": {"cell": {"a": 6.247, "b": 10.867, "c": 7.276, "beta": 90.04}, "sites": [["Rb", "2a", 0, 0, 0], ["Co", "2b", 0, 0.6668, 0.5], ["Fe", "2b", 0, 0.3342, 0.5], ["Cl", "4c", 0.1263, 0.4975, 0.6922], ["Cl", "4c", 0.1789, 0.1859, 0.69], ["Cl", "4c", 0.1867, 0.8181, 0.6883]], "relaxed_in": "r²SCAN+U+rVV10 (U = 2.3 eV on Co and 2.5 eV on Fe)", "starting_structure": "a calculated one from the Alexandria database"}, "ground_state": {"method": "r²SCAN+U+rVV10", "program": "dft", "energy_above_hull_meV_per_atom": 30, "band_gap_eV": 2.11, "magnetic_order": "ferromagnetic", "kind_of_order_is_decided_in_this_method": false}, "notes_on_the_results": {"notes": ["Both edges belong to the minority spin.", "The remaining notes are on the crystal's structure and ground state.", "The crystal's relaxation began in space group P312 with 9 atoms in the primitive cell, and didn't keep that symmetry.", "The magnetic order is undecided, since the lowest states are too close to rank with confidence."]}, "run_times": {"this_property": ["HSE06 single point with band energies (9 atoms, 36 k-points, bands at 6 k-points, spin-polarised): 72 s on 16 vCPUs (Intel Xeon)."]}}